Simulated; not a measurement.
{"formula": "ScMg3Ag4", "space_group": "P4/mmm", "property": "relaxed structure and formation energy", "method": {"name": "r²SCAN", "program": "dft", "known_error": "On alloys and other crystals with few anions or none in our tests, it missed measured formation enthalpies by 0.05 eV per atom and volumes by 1.5% on average. Its competing phases and elements may have used any of our builds. Put on one zero, their energies agreed within 0.13 meV per atom in nine of ten, but about one magnetic run in fifty ended in another state."}, "notes": ["A learned potential took the relaxation's first steps, and DFT finished it. No distortion of lower symmetry was looked for, except any that an order of spins or orbitals brings, so the crystal may be unstable against one.", "The hull is built from a list of measured and predicted phases of these elements, in the same method. Most of those were relaxed by a learned potential and then loosely by DFT, which in a few left the potential's cell as it was.", "In our tests the cohesive energies of 22 transition metals missed by 0.4 eV per atom on average, and a compound carries its elements' errors in proportion.", "The states at the Fermi level are averaged over about 0.1 eV.", "A label such as Mg1 counts that element's sites, in the structure's order.", "The formation energy is relative to hcp Sc (ferromagnetic in r²SCAN, unlike the real metal; the moments lower that metal by about 40 meV per Sc atom), hcp Mg and fcc Ag.", "Our list of phases has no other structure of this formula, so none was compared."], "structure": {"cell": {"a": 4.71, "c": 6.698}, "sites": [["Sc", "1a", 0, 0, 0], ["Mg", "1b", 0, 0, 0.5], ["Mg", "1c", 0.5, 0.5, 0], ["Mg", "1d", 0.5, 0.5, 0.5], ["Ag", "4i", 0, 0.5, 0.2537]], "relaxed_in": "r²SCAN", "before_relaxation": {"source": "a calculated one from the Alexandria database", "space_group": "P4/mmm", "cell": {"a": 4.743, "c": 6.76}, "sites": [["Sc", "1a", 0, 0, 0], ["Mg", "1b", 0, 0, 0.5], ["Mg", "1c", 0.5, 0.5, 0], ["Mg", "1d", 0.5, 0.5, 0.5], ["Ag", "4i", 0, 0.5, 0.2534]]}}, "values": {"formation_energy_eV_per_atom": -0.218, "energy_above_hull_meV_per_atom": 20, "cohesive_energy_eV_per_atom": 2.8, "band_gap_eV": 0.0, "states_at_fermi_level_per_eV_per_atom": 0.43, "unenhanced_sommerfeld_coefficient_mJ_per_K2_per_mol_of_atoms": 1.01, "density_g_per_cm3": 6.14, "volume_Å3_per_atom": 18.57, "magnetic_order": "none", "dimensions_of_bonding": 3, "is_polar": false, "nearest_neighbours_Å": {"Mg–Ag": 2.88, "Sc–Ag": 2.9}, "neighbours": {"Sc": "8 Ag at 2.90 Å and 6 Mg (4 at 3.33 and 2 at 3.35 Å)", "Mg1": "8 Ag at 2.88 Å, 4 Mg at 3.33 Å and 2 Sc at 3.35 Å", "Mg2": "8 Ag at 2.90 Å, 4 Sc at 3.33 Å and 2 Mg at 3.35 Å", "Mg3": "8 Ag at 2.88 Å and 6 Mg (4 at 3.33 and 2 at 3.35 Å)", "Ag": "6 Mg (4 at 2.88 and 2 at 2.90 Å), 2 Sc at 2.90 Å and 6 Ag (1 at 3.30, 4 at 3.33 and 1 at 3.40 Å)"}, "lowest_mixture_of_other_formulas": [{"formula": "MgAg", "space_group": "Pm-3m", "share_of_atoms": 0.5, "formation_energy_eV_per_atom": -0.211, "structure_is_from": "the Materials Project"}, {"formula": "ScMgAg2", "space_group": "Fm-3m", "share_of_atoms": 0.5, "formation_energy_eV_per_atom": -0.263, "structure_is_from": "the Materials Project"}], "energy_above_that_mixture_meV_per_atom": 20}, "notes_on_the_results": {"notes": ["The relaxed crystal is itself among the listed phases, one from Alexandria.", "No lower state came from starting with parallel or opposed spins."]}, "run_times": {"relaxation_and_ground_state": ["The learned potential PET-MAD, first guess at the structure, which DFT may not use (8 atoms): 9 s on 4 vCPUs (AMD EPYC).", "r²SCAN single point, 10 runs: from 6 s (8 atoms, 216 k-points, light settings) to 24 s (16 atoms, 108 k-points, spin-polarised, light settings) on 4 vCPUs (AMD EPYC), summing to 2.3 min.", "r²SCAN single point (16 atoms, 108 k-points, spin-polarised, light settings): 11 s on 16 vCPUs (AMD EPYC).", "r²SCAN relaxation (8 atoms, 256 k-points, 5 steps): 15 s on 4 vCPUs (AMD EPYC).", "r²SCAN relaxation (8 atoms, 576 k-points, 4 steps): 9 s on 16 vCPUs (AMD EPYC).", "r²SCAN single point with band energies (8 atoms, 294 k-points, bands at 157 k-points): 12 s on 4 vCPUs (AMD EPYC).", "Together these used 17 vCPU-minutes."]}}